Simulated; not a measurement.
{"series": "Ions by the loss of H from NH₃₋ₙFₙ, in the gas", "what_changes": "the number of H ligands that F replaces, n", "about": "These values are gathered from the members' own records, and the series may have further members that aren't given here. A pair of members is compared in the methods that have both. The methods disagree on it if two put it in opposite orders, each by more than any stated margin, and it's otherwise too close to tell if one is within that margin. Signs are counted likewise. A percentage is null where the mean size is within the margin. Agreement between methods doesn't show that they're right.", "quantities": [{"quantity": "the threshold at 0 K of dissociative attachment, with the electron on what is lost, in eV", "methods_and_checks": ["A threshold is the least energy that an electron has to bring for the parts at rest, with no barrier or resonance calculated, and a negative one means that the step gives out energy. Single points in PySCF, in a triple-zeta basis with diffuse functions (quadruple zeta for CCSD(T)), on ωB97X-D3(BJ) structures, with a shared spin–orbit shift and, unless the value is vertical, zero-point energy. A member may never have been made. Each ion has the lowest form that any start reached. Other isomers weren't searched for, and may lie lower. Thresholds of attachment aren't checked against measurements."], "members": [{"member": "e⁻ + NH3 → NH2 + H⁻", "ωB97M-V": 3.78, "PBE0-D3(BJ)": 3.83, "r²SCAN-D4": 3.68, "B2GP-PLYP-D3(BJ)": 3.94, "CCSD(T)": 3.81}, {"member": "e⁻ + NH2F → NHF + H⁻", "ωB97M-V": 3.05, "PBE0-D3(BJ)": 3.07, "r²SCAN-D4": 2.92, "B2GP-PLYP-D3(BJ)": 3.22, "CCSD(T)": 3.1}, {"member": "e⁻ + NHF2 → NF2 + H⁻", "ωB97M-V": 2.33, "PBE0-D3(BJ)": 2.33, "r²SCAN-D4": 2.17, "B2GP-PLYP-D3(BJ)": 2.49, "CCSD(T)": 2.4}], "agreement": {"margin": 0.05, "all methods": {"on_each_member's_sign": {"agree": 3, "disagree": 0}, "on_each_pair's_order": {"agree": 3, "disagree": 0}}, "PBE0-D3(BJ) against ωB97M-V": {"on_each_member's_sign": {"agree": 3, "disagree": 0}, "on_each_pair's_order": {"agree": 3, "disagree": 0}, "mean_difference": 0.0233, "mean_absolute_difference_as_percent_of_the_mean_size": 0.8, "mean_absolute_difference_in_changes_between_members_as_percent_of_their_mean_size": 3.4}, "r²SCAN-D4 against ωB97M-V": {"on_each_member's_sign": {"agree": 3, "disagree": 0}, "on_each_pair's_order": {"agree": 3, "disagree": 0}, "mean_difference": -0.13, "mean_absolute_difference_as_percent_of_the_mean_size": 4.3, "mean_absolute_difference_in_changes_between_members_as_percent_of_their_mean_size": 4.1}, "B2GP-PLYP-D3(BJ) against ωB97M-V": {"on_each_member's_sign": {"agree": 3, "disagree": 0}, "on_each_pair's_order": {"agree": 3, "disagree": 0}, "mean_difference": 0.163, "mean_absolute_difference_as_percent_of_the_mean_size": 5.3, "mean_absolute_difference_in_changes_between_members_as_percent_of_their_mean_size": 0.7}, "CCSD(T) against ωB97M-V": {"on_each_member's_sign": {"agree": 3, "disagree": 0}, "on_each_pair's_order": {"agree": 3, "disagree": 0}, "mean_difference": 0.05, "mean_absolute_difference_as_percent_of_the_mean_size": 1.6, "mean_absolute_difference_in_changes_between_members_as_percent_of_their_mean_size": 2.8}}}, {"quantity": "the threshold at 0 K of dissociative ionisation, in eV", "methods_and_checks": ["A threshold is the least energy that an electron has to bring for the parts at rest, with no barrier or resonance calculated, and a negative one means that the step gives out energy. Single points in PySCF, in a triple-zeta basis with diffuse functions (quadruple zeta for CCSD(T)), on ωB97X-D3(BJ) structures, with a shared spin–orbit shift and, unless the value is vertical, zero-point energy. A member may never have been made. Each ion has the lowest form that any start reached. Other isomers weren't searched for, and may lie lower. The check that follows covers only the members that are marked as within it. On 16 measured thresholds of dissociative ionisation (of halomethanes, three hydrides and three carbonyls), ωB97M-V is off by a mean of 0.25 eV (2.1%), which passes the limit of 3% that was set beforehand, as do its trends."], "members": [{"member": "e⁻ + NH3 → NH2⁺ + H + 2 e⁻", "note": "It's within the check.", "ωB97M-V": 15.65, "PBE0-D3(BJ)": 15.51, "r²SCAN-D4": 15.44, "B2GP-PLYP-D3(BJ)": 15.53, "CCSD(T)": 15.66}, {"member": "e⁻ + NH2F → NHF⁺ + H + 2 e⁻", "note": "The methods disagree on the spin of NHF⁺: the triplet is lower in r²SCAN-D4, by up to 0.02 eV. The relaxed NHF⁺ is taken as the singlet in every method. In the reference determinant of CCSD(T), NHF⁺ is a mixture of spins (⟨S²⟩ is 0.50, against 0.00 for a pure singlet), which makes CCSD(T) less sure.", "ωB97M-V": 15.45, "PBE0-D3(BJ)": 15.39, "r²SCAN-D4": 15.36, "B2GP-PLYP-D3(BJ)": 15.53, "CCSD(T)": 15.54}, {"member": "e⁻ + NHF2 → NF2⁺ + H + 2 e⁻", "ωB97M-V": 14.62, "PBE0-D3(BJ)": 14.62, "r²SCAN-D4": 14.55, "B2GP-PLYP-D3(BJ)": 14.68, "CCSD(T)": 14.69}], "agreement": {"margin": 0.05, "all methods": {"on_each_member's_sign": {"agree": 3, "disagree": 0}, "on_each_pair's_order": {"agree": 2, "disagree": 0, "too_close_to_tell": 1}}, "PBE0-D3(BJ) against ωB97M-V": {"on_each_member's_sign": {"agree": 3, "disagree": 0}, "on_each_pair's_order": {"agree": 3, "disagree": 0}, "mean_difference": -0.0667, "mean_absolute_difference_as_percent_of_the_mean_size": 0.4, "mean_absolute_difference_in_changes_between_members_as_percent_of_their_mean_size": 13.6}, "r²SCAN-D4 against ωB97M-V": {"on_each_member's_sign": {"agree": 3, "disagree": 0}, "on_each_pair's_order": {"agree": 3, "disagree": 0}, "mean_difference": -0.123, "mean_absolute_difference_as_percent_of_the_mean_size": 0.8, "mean_absolute_difference_in_changes_between_members_as_percent_of_their_mean_size": 13.6}, "B2GP-PLYP-D3(BJ) against ωB97M-V": {"on_each_member's_sign": {"agree": 3, "disagree": 0}, "on_each_pair's_order": {"agree": 2, "disagree": 0, "too_close_to_tell": 1}, "mean_difference": 0.00667, "mean_absolute_difference_as_percent_of_the_mean_size": 0.6, "mean_absolute_difference_in_changes_between_members_as_percent_of_their_mean_size": 19.4}, "CCSD(T) against ωB97M-V": {"on_each_member's_sign": {"agree": 3, "disagree": 0}, "on_each_pair's_order": {"agree": 3, "disagree": 0}, "mean_difference": 0.0567, "mean_absolute_difference_as_percent_of_the_mean_size": 0.4, "mean_absolute_difference_in_changes_between_members_as_percent_of_their_mean_size": 7.8}}}, {"quantity": "the threshold at 0 K of dissociative attachment, with the electron on what remains, in eV", "methods_and_checks": ["A threshold is the least energy that an electron has to bring for the parts at rest, with no barrier or resonance calculated, and a negative one means that the step gives out energy. Single points in PySCF, in a triple-zeta basis with diffuse functions (quadruple zeta for CCSD(T)), on ωB97X-D3(BJ) structures, with a shared spin–orbit shift and, unless the value is vertical, zero-point energy. A member may never have been made. Each ion has the lowest form that any start reached. Other isomers weren't searched for, and may lie lower. Thresholds of attachment aren't checked against measurements."], "members": [{"member": "e⁻ + NH3 → NH2⁻ + H", "ωB97M-V": 3.87, "PBE0-D3(BJ)": 3.87, "r²SCAN-D4": 3.83, "B2GP-PLYP-D3(BJ)": 3.81, "CCSD(T)": 3.81}, {"member": "e⁻ + NH2F → NHF⁻ (as loosely held pieces) + H", "note": "NHF⁻ has 1 stretched or broken N–F bond (2.61 Å). Without the long bond, its pieces are NH (Hirshfeld charge -0.30) and F (Hirshfeld charge -0.70). So this value isn't comparable with an intact ion's.", "ωB97M-V": 2.62, "PBE0-D3(BJ)": 2.53, "r²SCAN-D4": 2.46, "B2GP-PLYP-D3(BJ)": 2.39, "CCSD(T)": 2.52}, {"member": "e⁻ + NHF2 → NF2⁻ + H", "ωB97M-V": 2.0, "PBE0-D3(BJ)": 2.09, "r²SCAN-D4": 2.03, "B2GP-PLYP-D3(BJ)": 1.96, "CCSD(T)": 2.04}], "agreement": {"margin": 0.05, "all methods": {"on_each_member's_sign": {"agree": 3, "disagree": 0}, "on_each_pair's_order": {"agree": 3, "disagree": 0}}, "PBE0-D3(BJ) against ωB97M-V": {"on_each_member's_sign": {"agree": 3, "disagree": 0}, "on_each_pair's_order": {"agree": 3, "disagree": 0}, "mean_difference": 0.0, "mean_absolute_difference_as_percent_of_the_mean_size": 2.1, "mean_absolute_difference_in_changes_between_members_as_percent_of_their_mean_size": 9.6}, "r²SCAN-D4 against ωB97M-V": {"on_each_member's_sign": {"agree": 3, "disagree": 0}, "on_each_pair's_order": {"agree": 3, "disagree": 0}, "mean_difference": -0.0567, "mean_absolute_difference_as_percent_of_the_mean_size": 2.7, "mean_absolute_difference_in_changes_between_members_as_percent_of_their_mean_size": 10.2}, "B2GP-PLYP-D3(BJ) against ωB97M-V": {"on_each_member's_sign": {"agree": 3, "disagree": 0}, "on_each_pair's_order": {"agree": 3, "disagree": 0}, "mean_difference": -0.11, "mean_absolute_difference_as_percent_of_the_mean_size": 3.9, "mean_absolute_difference_in_changes_between_members_as_percent_of_their_mean_size": 10.2}, "CCSD(T) against ωB97M-V": {"on_each_member's_sign": {"agree": 3, "disagree": 0}, "on_each_pair's_order": {"agree": 3, "disagree": 0}, "mean_difference": -0.04, "mean_absolute_difference_as_percent_of_the_mean_size": 2.4, "mean_absolute_difference_in_changes_between_members_as_percent_of_their_mean_size": 7.5}}}]}